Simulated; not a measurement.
{"fragment": "H", "formula": "H", "covered_by": "(Cp)*, 3 in the cell, or 1.9 a nm²", "abbreviations": {"Cp": "cyclopentadienyl, C5H5"}, "face": "NiSi(111)", "about": "Part of a network of reactions for the thermal atomic layer deposition of NiSi on itself. The slab was cut from the crystal at rev-vdW-DF2's lattice (a = 5.156, b = 3.364, c = 5.600 Å), and is 8.2 Å thick, with its lowest 57% of atoms held and Ni and Si outermost. In rev-vdW-DF2 it had the lowest surface energy, by only 1 to 3%, of 39 endings of 9 low-index faces that aren't polar, each in its smallest cell, at chemical potentials midway between those of the film's equilibria with its two neighbouring solids. In rev-vdW-DF2's tests of this slab with Cl, CO and an adatom, a finer k-mesh than the energies' moved an energy of adsorption by up to 0.01 eV (0.8%), a wider cell (where the site was the same) by 0.009 eV (0.7%), and more held layers by 0.03 eV (2.3%), where the percentages are of those energies' mean size.", "method": "Plane-wave PAW DFT in our DFT code. rev-vdW-DF2 made the structures and vibrations, from starts that learned potentials proposed, and r²SCAN+rVV10, optB88-vdW and RPBE are single points on those structures. optB88-vdW is close kin to rev-vdW-DF2, so their agreement shows little. RPBE has no dispersion, so it binds large fragments too weakly, to the slab and to each other. A star marks what is adsorbed. Energies are electronic, with no zero-point energy unless they say so. PET-MAD ran with D3 dispersion. The slab is Ni56Si64, with its lowest 68 atoms held, in a cell of 1.54 nm² by 25 Å, with a dipole correction. Its k-mesh is 2×2 shifted for structures and 3×3 shifted for energies, which are extrapolated from a Gaussian smearing of 0.2 eV. Each energy had a search for lower electronic states. rev-vdW-DF2's also tested for a magnet, and the other methods have spin only where it found one. In a bond or a structure the slab's atoms are marked (s) and the layer's (l), and z is from the slab's highest atom under the layer alone. Atoms count as bonded within 1.22 times the sum of their covalent radii plus 0.1 Å, and hollows of different stacking aren't told apart. Wavenumbers are with the slab held still, so by the reduced mass the stretch of a bond to one of its atoms is too low, by up to about half where that atom is much the lighter. The layer is held still too, so the stretch of a heavy atom's bond to one of its light atoms can be several times too low. The layer's copies are spectators, and whatever the equation names is added to them. Every structure has that same count, which stay whole on the slab but are arranged anew, and its energy is taken against the layer alone, as its own search arranged it, which needn't be the lowest way. What is added can squeeze the spectators into the rest of a small cell, which can cost more than on a wide face at this coverage. Only a metal atom that is added, bare or in a complex, may bond to spectators, and not if one of its ligands is their like. Any other bond to one counts as another species, and so as another step. Whether such a layer would form, or last at a process's temperature, isn't tested here.", "the_layer_alone_in_rev-vdW-DF2": {"copies_by_their_bonds": {"C to 1 Si (×3)": 3}}, "known_errors": ["Against 9 binding energies of H, O and small molecules on Ru, Rh and Ir, derived from measurements, the mean absolute error was 0.33 eV (29% of the mean size) in rev-vdW-DF2, 0.49 (43%) in r²SCAN+rVV10, 0.33 (29%) in optB88-vdW and 0.29 (25%) in RPBE. In rev-vdW-DF2, all of them were too strong. RPBE's error is mostly that of NH₃ and two alkanes, which it binds too weakly or not at all. In rev-vdW-DF2, 7 differences between them of over 0.2 eV (0.61 on average) were 25% off, and 100% had the right sign. So rev-vdW-DF2 missed our pass mark (0.2 eV and 25%, with differences under 50% off and 85% right in sign). Trends between faces are barely tested. No measured case had a halogen, a precursor or a large ligand, or was on Mo or a compound.", "That check is of clean faces. Among spectators only two values were checked, water's binding among O on Ru and CO's barrier to burning among O on Rh (with 0.44 of a layer, against the measured 0.5), and the mean absolute error was 0.18 eV (20% of the mean size) in rev-vdW-DF2, 0.33 (37%) in r²SCAN+rVV10, 0.18 (21%) in optB88-vdW and 0.27 (30%) in RPBE. These are too few for a pass.", "A lower arrangement may exist. A fragment that is no step's reactant has seldom had such a start.", "Of 161 random states and tops on covered faces, a search twice as long from another seed found one lower by over 0.1 eV for 29 (18%), by 1.12 eV at most, and only a higher one for 25. It found one for 1 of the 2 that had none.", "In 14 random cases with no spin in the narrower cells, VASP's r²SCAN+rVV10 gave the saddles' heights over their two ends within 0.008 eV of this program's on average (1.0% of their mean size), and 0.04 eV at worst."], "search": "The learned potential PET-MAD relaxed 64 starts, and then 32 changes to the lowest. Some were set aside, as it bonded to a spectator (3 starts); a spectator broke up (3 starts). Another learned potential relaxed the lowest again. DFT relaxed 3 of the proposed structures.", "reaction": "0.5 H2(g) → H*", "its_energy_eV": {"covered": {"rev-vdW-DF2": -0.59, "r²SCAN+rVV10": -0.71, "optB88-vdW": -0.66, "RPBE": -0.59, "range": "0.12 eV, 19% of their mean size (0.12 eV without RPBE)", "signs": "agree"}, "clean": {"rev-vdW-DF2": -0.61, "r²SCAN+rVV10": -0.74, "optB88-vdW": -0.61, "RPBE": -0.53}}, "rise_from_the_clean_face_eV": {"rev-vdW-DF2": 0.02, "r²SCAN+rVV10": 0.04, "optB88-vdW": -0.04, "RPBE": -0.06, "range": "0.10 eV, of values near zero (0.08 eV without RPBE)", "signs": "differ"}, "in_rev-vdW-DF2": {"bonded": "H to 1 Si", "bonded_on_the_clean_face": "H to 1 Si", "bonds_to_the_slab_Å": {"H1–Si(s)": [1.51]}, "bader_charge_e": -0.64, "work_function_eV": {"the_layer_alone": 3.72, "with_it": 3.86}, "wavenumbers_cm-1": "542 561 1991", "to_the_nearest_spectators_Å": ["H1–H(l) 3.32", "H1–H(l) 4.21", "H1–H(l) 4.76"], "structure_Å": "H1 0.00 0.00 1.49; Si(s) 0.24 -0.35 0.04; H(l) 1.83 2.72 2.00; H(l) -1.16 3.93 2.45; H(l) 3.14 -3.52 2.09"}, "notes": ["Some of the clean face's values are from a cell of another width."], "run_times": ["a search for a fragment's layers with the learned potential PET-MAD (200 atoms): 3,803 s on 16 vCPUs (AMD EPYC).", "anneals by molecular dynamics, and relaxations with a learned potential, and not DFT (150 atoms): 98 s on one shared H100.", "relaxations with a learned potential, and not DFT, 2 runs (150 to 151 atoms): 2 to 4 s each on one shared H100.", "rev-vdW-DF2 relaxation of a slab in our DFT code, 8 runs (150 to 151 atoms): 101 to 310 s each on 16 vCPUs (AMD EPYC, Intel Xeon).", "rev-vdW-DF2 single point on a slab in our DFT code, with a search for lower electronic states, 4 runs (150 to 151 atoms): 44 to 1,449 s each on 16 vCPUs (AMD EPYC, Intel Xeon).", "a search for a fragment's poses with the learned potential PET-MAD (121 atoms): 70 s on 16 vCPUs (AMD EPYC).", "a search for a fragment's poses among spectators with the learned potential PET-MAD (151 atoms): 318 s on 16 vCPUs (AMD EPYC).", "r²SCAN+rVV10 single point on a slab in our DFT code, with a search for lower electronic states, 2 runs (150 to 151 atoms): 278 to 367 s each on 16 vCPUs (AMD EPYC).", "optB88-vdW single point on a slab in our DFT code, with a search for lower electronic states, 2 runs (150 to 151 atoms): 178 to 192 s each on 16 vCPUs (Intel Xeon).", "RPBE single point on a slab in our DFT code, with a search for lower electronic states, 2 runs (150 to 151 atoms): 72 to 289 s each on 16 vCPUs (AMD EPYC, Intel Xeon).", "rev-vdW-DF2 force constants of an adsorbate by finite differences in our DFT code (151 atoms): 290 s on 16 vCPUs (Intel Xeon)."]}